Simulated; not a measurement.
{"formula": "HgSe", "space_group": "Fm-3m", "property": "surface energy and work function", "of": {"face": "(1 0 0)", "termination": "HgSe, with HgSe at 2.87 Å beneath it as cut"}, "method": {"name": "r²SCAN on a slab", "program": "dft", "known_error": "In our r²SCAN tests, work functions were 0.2 eV too low on average and up to 0.7 (37 faces of 16 crystals), and five elements' mean surface energies within 21% of measurement; compounds' are untested."}, "notes": ["The surface stress is rough: in our test on one face of a metal, it went from 0.8 to 1.9 N/m with the mesh and the thickness.", "The cut breaks 12.1 Hg–Se (2.87 Å) bonds per nm², for the two new faces together.", "The slab is bare and stoichiometric. A learned potential (PET-OMat) chose its cut and starting positions, from which r²SCAN relaxed it. A reconstruction may have been missed, and no other thickness was tried.", "The values leave out spin–orbit coupling.", "The remaining notes are on the crystal's structure and ground state.", "A real form can lie above another if it is made at high pressure or temperature. DFT can also misrank two forms, as r²SCAN puts rutile above anatase, and hcp Co above bcc."], "caution": "Some of these results are doubtful; see the notes after them.", "structure": {"cell": {"a": 5.738}, "sites": [["Hg", "4a", 0, 0, 0], ["Se", "4b", 0.5, 0.5, 0.5]], "relaxed_in": "r²SCAN", "starting_structure": "a calculated one from the Materials Project", "slab": {"atoms": 10, "thickness_A": 14.3, "surface_cell": {"a": 4.06, "b": 4.06, "gamma": 90.0}}}, "values": {"surface_energy_J_per_m2": 0.27, "work_function_eV": 5.25, "tensile_surface_stress_averaged_over_directions_N_per_m": 1.5, "outer_atoms_move_out_from_slab_middle_A": {"Se": 0.06, "Hg": -0.05}}, "ground_state": {"method": "r²SCAN", "program": "dft", "energy_above_hull_meV_per_atom": 144, "magnetic_order": "none"}, "notes_on_the_results": {"notes": ["The atoms of so soft a crystal can stay where the learned potential left them, with forces under the limit, so the outer atoms' moves are unsure.", "The remaining notes are on the crystal's structure and ground state.", "The crystal lies 144 meV per atom above another structure of this formula, one from the Materials Project in space group P3_221.", "Another structure of this formula, a measured one (COD 9000047) in space group F-43m, lies 139 meV per atom below the crystal."]}, "run_times": {"this_property": ["The learned potential PET-OMat, first guess at the structure, which DFT may not use (2 atoms): 10 s on 4 vCPUs (Intel Xeon).", "The learned potential PET-OMat, screening and relaxations of candidate slabs, 4 runs (at most 112 atoms): from 33 s to 79 s (both of those: 1 face) on 16 vCPUs, summing to 3.9 min.", "r²SCAN relaxation in a fixed cell, 5 runs (cell with vacuum): from 12 s (10 atoms, 81 k-points, 5 steps) to 90 s (48 atoms, 21 k-points, 6 steps) on 16 vCPUs (AMD EPYC), summing to 4.0 min.", "r²SCAN single point, 4 runs: from 32 s (2 atoms, 4,508 k-points) to 76 s (4 atoms, 2,240 k-points) on 4 vCPUs (AMD EPYC), summing to 3.1 min.", "r²SCAN single point, 6 runs: from 19 s (16 atoms, 140 k-points, cell with vacuum) to 84 s (48 atoms, 50 k-points, cell with vacuum) on 16 vCPUs (AMD EPYC), summing to 4.6 min.", "Together these used 3.6 vCPU-hours.", "These runs were for 5 cuts of its faces together."]}}